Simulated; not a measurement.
{"formula": "(VO)2P2O7", "space_group": "Pbcn", "property": "orbital make-up of the electronic states", "method": {"name": "r²SCAN+U (U = 1 eV on V), with Löwdin's projections of the states", "program": "our DFT code", "known_error": "In our tests on eleven compounds of Cr to Ni, VASP's U, which acts on other orbitals than our DFT code's, gave the d states 1 to 9 points more of the valence edge, in one made the lowest empty state another band's, and moved the d states' centre up by up to 0.4 eV and the anion's p down by up to 0.6 in the five where those were compared, while another choice of orbitals often changes a share by 10 to 60% of itself."}, "notes": ["Our DFT code projects the states on free atoms' orbitals, made orthogonal by Löwdin's method, and our own script averages over energy, so counts and shares are approximate.", "A shell's centre is the mean energy of the middle 80% of its filled states, over all its element's atoms, and its marks are the means around their 10% and 90% points. Its count includes its share of the bonds, so a formally empty shell has one too.", "Energies are from the valence-band top, and states are counted down to −12 eV. A shell may have gaps between its marks, so its centre is a mean and needn't be a level. Weight in a distant band can pull a mark far out, and the centre too.", "The U lowers the filled states of the shell that it acts on and raises the empty ones, so these figures depend on its size.", "The shares of the highest filled and the lowest empty state are means over any states that are degenerate with them. Those within 0.3 eV can differ, since a flatter band nearby can outweigh that state.", "The rest of the states lies in shells that aren't named, such as most elements' outer s, or in no orbital, as between the atoms. Most metals' empty p shells aren't projected on, so their neighbours' counts and shares take in part of that weight.", "The remaining notes are on the crystal's structure and ground state.", "The measured crystal that matches it was made under high pressure, and may be only metastable at normal pressure.", "r²SCAN+U can choose the wrong magnetic order, or give one to a crystal that really has none.", "A U can give moments to a compound with one d electron that really has none, as it does the metal SrVO₃, and VO₂, whose ions really pair."], "caution": "Some of these results are doubtful; see the notes after them.", "values": {"filled_shells": {"V 3d": {"electrons_per_atom": 3.0, "centre_eV": -3.08, "lower_mark_eV": -6.4, "upper_mark_eV": 0.0}, "P 3p": {"electrons_per_atom": 1.1, "centre_eV": -6.64, "lower_mark_eV": -10.5, "upper_mark_eV": -3.2}, "O 2p": {"electrons_per_atom": 4.9, "centre_eV": -3.98, "lower_mark_eV": -7.5, "upper_mark_eV": -1.7}}, "shares_within_0.3_eV_of_the_valence_band_top_percent": {"V 3d": 73, "O 2p": 24, "P 3p": 1, "the rest": 3}, "shares_within_0.3_eV_of_the_conduction_band_bottom_percent": {"V 3d": 74, "O 2p": 23, "P 3p": 1, "the rest": 3}, "shares_of_the_highest_filled_state_percent": {"V 3d": 70, "O 2p": 26, "P 3p": 1, "the rest": 2}, "shares_of_the_lowest_empty_state_percent": {"V 3d": 76, "O 2p": 20, "P 3p": 1, "the rest": 3}}, "structure": {"cell": {"a": 8.396, "b": 9.525, "c": 7.448}, "sites": [["V", "8d", 0.1905, 0.0036, 0.0352], ["P", "8d", -0.0023, 0.2993, 0.543], ["O", "4c", 0, 0.6625, 0.25], ["O", "8d", 0.0001, 0.1368, 0.5282], ["O", "8d", 0.1554, 0.3524, 0.0358], ["O", "8d", 0.1446, 0.3641, 0.4626], ["O", "8d", 0.1808, 0.0316, 0.2489]], "relaxed_in": "r²SCAN+U (U = 1 eV on V)", "starting_structure": "a measured one from the Crystallography Open Database"}, "ground_state": {"method": "r²SCAN+U", "program": "our DFT code", "energy_above_hull_meV_per_atom": 7, "magnetic_order": "antiferromagnetic"}, "notes_on_the_results": {"notes": ["What a shell has below the lowest energy that is counted, as in the 2s bands of N, O and F, is left out, so its count can be short. That limit may run through a band here, so the marks and centres of P 3p may depend on it.", "The remaining notes are on the crystal's structure and ground state.", "The electrons with a U may settle in several states, and this is the lowest that a search found in this cell."]}, "run_times": {"this_property": ["Our DFT code, r²SCAN+U single point with density of states (52 atoms, 36 k-points, 336-point k-mesh for the density of states, spin-polarised): 11 min on 16 vCPUs (AMD EPYC)."]}}